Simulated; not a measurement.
{"title": "Diffusion of N through Ni₃Al, as an interstitial", "series": ["Light impurities in Ni₃Al, between the sites", "N in intermetallic compounds, between the sites"], "method": "Plane-wave PAW DFT in VASP 6.6.1, in a neutral periodic cell of the ideal crystal, of fixed size, with no spin–orbit coupling. The supercells have no spin, though PBEsol tested the guest's main structures for a moment. The learned potentials PET-MAD-S 1.6 and PET-OMat-S 1.0 proposed structures and shaped the optimiser's steps, and give none of the values. r²SCAN relaxed them with quicker settings: a coarse 2×2×2 k-mesh, a smearing of 0.2 eV, a cutoff of 400 eV, and softer PAW datasets, some with fewer semicore shells. Those also gave the guest's force constants, by central differences with the host held still. Its final energies are single points at 500 eV, with the recommended or harder datasets, on a 6×6×6 mesh in the coarse mesh's density (Harris's energy), extrapolated from a smearing of 0.1 eV to none. For those each structure was given any symmetry that it had within 0.1 Å, and stretched to those datasets' lattice, which was relaxed at 800 eV. r²SCAN+rVV10, PBEsol and RPBE gave single points at those structures on the coarse mesh, stretched to each one's own lattice (for r²SCAN+rVV10 only to first order, by the pressure), and take r²SCAN's correction for the mesh and its force constants. Each relaxed its own gases and elements.", "search": "Between them the potentials found 26 forms and tried 112 paths. r²SCAN's runs on those that could matter numbered 15 for single points, 1 for relaxations and 6 for searches for saddles. Each new saddle that converged was followed down to its ends. Twenty random cases were searched again, harder and from another seed but with the same potentials. They gave no path that was over 0.02 eV (1%) lower. The guest may push out a host atom that stays near, but the crystal has no other defect. In a real film, grain boundaries are often much faster than the lattice.", "definitions": "A migration barrier is the highest saddle of the lowest path found on which the guest can travel without end in those directions, over its lowest form. Directions are on the conventional cell's three axes. The diffusivity is a lone interstitial's, from harmonic transition-state theory for each hop found, summed over the crystal's network of them. It counts only the guest's own vibrations, and leaves out the host's, tunnelling, recrossing, expansion, melting and changes of phase. The theory fails where a barrier is under a few kT, and an error of 0.1 eV is 0.75 decades at 400 °C. The activation energy and D₀ are those of the tangent to ln D against 1/kT. The permeability is the interstitials' steady flux times a film's thickness, with 1 bar of each named gas on one side and no guest on the other. It assumes a dilute solution, surfaces in equilibrium with the gases, and that no compound of the guest forms, so under a reactive gas it's only a coefficient, to be scaled down to the guest's real activity. A relaxation volume is the defect's swelling of the crystal at a fixed shape: the rise in the cell's pressure times its volume, over the bulk modulus for an even scaling of the perfect crystal. A free crystal's can differ much where the crystal is anisotropic or its atoms shift under pressure, and a small one even in sign. The strain energy is roughly what the even swelling would release, and hasn't been taken off.", "known_errors": "The main method was set against measurements of B, C, N or O in compounds: 1 of its activation energies was off by 8% (0.17 eV too high). That had too few cases for a verdict. Any other quantity here is unchecked. In tests, a still finer mesh moved barriers by up to 0.04 eV (3%) in eight cases, harder datasets at 600 eV by up to 0.01 eV (1%) in six, and a self-consistent density by as much in five. The fine mesh's own correction can be 0.2 eV (about 10%), so the path that the coarse one chose may not be quite the lowest. The cell's size wasn't tested. Relaxation volumes come from the coarse mesh, and were up to 12% off for five interstitials, and probably about 20% for copper's vacancy, though one doubtful test gave 50%. A hop that seemed to lie well under the highest had only one single point, which can miss its top.", "doubts": ["With spin, r²SCAN makes this crystal ferromagnetic. These runs leave that out."], "host": {"name": "Ni₃Al", "structure": "Cu₃Au type", "space_group": "Pm-3m (221)", "r²SCAN lattice constants, Å": [3.523, 3.523, 3.523], "r²SCAN bulk modulus, under a uniform stretch with no relaxation, GPa": 203, "supercell": "108 sites, about 11 Å or more from their images", "formation energy, eV per atom": {"r²SCAN": -0.42, "r²SCAN+rVV10": -0.41, "PBEsol": -0.45, "RPBE": -0.42}, "r²SCAN mean Bader charges, e": {"Ni": -0.68, "Al": 2.03}}, "traps": "In r²SCAN, the Al vacancy binds this guest by 0.39 eV. That vacancy isn't a plain one: with the guest a host atom takes another element's site. In r²SCAN, the Ni vacancy binds this guest by 0.44 eV. Such traps lower the effective diffusivity, but not the steady permeation by interstitials.", "values": {"migration barrier in all three dimensions, eV": {"static": {"r²SCAN": 2.32, "r²SCAN+rVV10": 2.36, "PBEsol": 2.5, "RPBE": 2.08}, "with zero-point energies": {"r²SCAN": 2.29, "r²SCAN+rVV10": 2.33, "PBEsol": 2.46, "RPBE": 2.05}}, "agreement": "r²SCAN, r²SCAN+rVV10, PBEsol and RPBE put the lowest static barrier from 2.08 to 2.50 eV, a spread of 18% of r²SCAN's value.", "diffusivity": {"log₁₀ D, with D in m²/s": {"100 °C": {"r²SCAN": -36.4, "r²SCAN+rVV10": -36.9, "PBEsol": -38.7, "RPBE": -33.1}, "400 °C": {"r²SCAN": -22.5, "r²SCAN+rVV10": -22.7, "PBEsol": -23.7, "RPBE": -20.6}, "800 °C": {"r²SCAN": -16.0, "r²SCAN+rVV10": -16.2, "PBEsol": -16.8, "RPBE": -14.8}}, "activation energy at 400 °C, eV": {"r²SCAN": 2.32, "r²SCAN+rVV10": 2.36, "PBEsol": 2.49, "RPBE": 2.07}, "log₁₀ D₀ at 400 °C, with D₀ in m²/s": {"r²SCAN": -5.1, "r²SCAN+rVV10": -5.1, "PBEsol": -5.1, "RPBE": -5.1}}, "log₁₀ of the permeability, in atoms m⁻¹ s⁻¹": {"under N₂": {"100 °C": {"r²SCAN": -9.2, "r²SCAN+rVV10": -8.2, "PBEsol": -6.5, "RPBE": -11.9}, "400 °C": {"r²SCAN": 3.1, "r²SCAN+rVV10": 3.7, "PBEsol": 4.6, "RPBE": 1.6}, "800 °C": {"r²SCAN": 8.9, "r²SCAN+rVV10": 9.3, "PBEsol": 9.9, "RPBE": 8.0}}, "under NH₃ and H₂": {"100 °C": {"r²SCAN": -12.5, "r²SCAN+rVV10": -11.6, "PBEsol": -13.1, "RPBE": -13.0}, "400 °C": {"r²SCAN": 3.9, "r²SCAN+rVV10": 4.4, "PBEsol": 3.6, "RPBE": 3.6}, "800 °C": {"r²SCAN": 11.7, "r²SCAN+rVV10": 12.0, "PBEsol": 11.5, "RPBE": 11.5}}}}, "the lowest form, in r²SCAN": {"form": "The guest lies 1.76 Å from the nearest site, which is one of Ni.", "guest's nearest atoms' distances, Å": {"Ni": [1.83, 1.83, 1.83, 1.83, 1.83, 1.83]}, "guest's Bader charge, e": -1.06, "guest's Bader volume, Å³": 6.9, "quanta of the guest's vibrations, meV": [80, 80, 80], "relaxation volume, Å³": 8.4, "strain energy of the fixed cell, eV": 0.04, "atoms around the guest (x y z from it, Å)": "Ni 0.00 0.00 -1.83; Ni 0.00 -1.83 0.00; Ni -1.83 0.00 0.00; Ni 1.83 0.00 0.00; Ni 0.00 1.83 0.00; Ni 0.00 0.00 1.83; Al -1.81 -1.81 -1.81; Al 1.81 -1.81 -1.81; Al -1.81 1.81 -1.81; Al 1.81 1.81 -1.81; Al -1.81 -1.81 1.81; Al 1.81 -1.81 1.81; Al -1.81 1.81 1.81; Al 1.81 1.81 1.81"}, "the highest saddle for travel in all three dimensions, in r²SCAN": {"on a hop in which": "the guest moves 2.49 Å", "form": "The guest lies 1.41 Å from the nearest site, which is one of Ni.", "guest's nearest atoms' distances, Å": {"Ni": [1.72, 1.72, 1.84], "Al": [1.84]}, "guest's Bader charge, e": -1.25, "guest's Bader volume, Å³": 8.9, "quanta of the guest's vibrations across the path, meV": [74, 99], "relaxation volume, Å³": 11.2, "strain energy of the fixed cell, eV": 0.07, "atoms around the guest (x y z from it, Å)": "Ni -1.30 -0.87 -0.71; Ni 0.87 1.30 -0.71; Ni -1.02 1.02 1.14; Al 0.84 -0.84 1.41; Al 0.71 -0.71 -2.42; Ni 2.47 -0.69 -0.62; Ni 0.69 -2.47 -0.62; Ni -1.06 1.06 -2.37; Ni 2.50 1.10 1.17; Ni -1.10 -2.50 1.17; Ni -2.86 1.07 -0.62; Ni -1.07 2.86 -0.62; Al -2.88 -0.73 1.19; Al 0.73 2.88 1.19; Ni -1.08 -0.72 2.94; Ni 0.72 1.08 2.94"}, "path": {"about": "These hops can be repeated without end, with any steps between forms that differ by under 0.35 Å, which are taken to have no barrier and aren't listed. Energies here are r²SCAN's with the quicker settings, which can be 0.1 eV or more off, over form A, which is the lowest. A form with no energy wasn't fully relaxed in DFT, and its shape may be a learned potential's.", "forms": {"A": {"energy, eV": 0.0, "form": "The guest lies 1.76 Å from the nearest site, which is one of Ni.", "guest's nearest atoms' distances, Å": {"Ni": [1.83, 1.83, 1.83, 1.83, 1.83, 1.83]}}, "B": {"energy, eV": null, "form": "The guest lies 1.76 Å from the nearest site, which is one of Ni.", "guest's nearest atoms' distances, Å": {"Ni": [1.85, 1.85, 1.85, 1.85], "Al": [1.92, 1.93]}}}, "hops": [{"from": "A", "to": "B", "in which": "the guest moves 2.49 Å", "top, eV": 2.35}, {"from": "B", "to": "A", "in which": "the guest moves 2.49 Å", "top, eV": 2.35}]}, "run_times": ["a perfect crystal, relaxed in r²SCAN in VASP, 4 runs (1 to 4 atoms): 50 to 210 s each on 32 vCPUs (AMD EPYC, Intel Xeon).", "a perfect crystal, relaxed in PBEsol in VASP, 3 runs (1 to 4 atoms): 27 to 46 s each on 32 vCPUs (AMD EPYC, Intel Xeon).", "a perfect crystal, relaxed in RPBE in VASP, 3 runs (1 to 4 atoms): 27 to 111 s each on 32 vCPUs (AMD EPYC, Intel Xeon).", "a perfect crystal, relaxed in r²SCAN+rVV10 in VASP, 3 runs (1 to 4 atoms): 52 to 128 s each on 32 vCPUs (AMD EPYC, Intel Xeon).", "a reference gas, relaxed in r²SCAN in VASP, with its vibrations, 3 runs (2 to 4 atoms): 197 to 542 s each on 16 vCPUs (AMD EPYC).", "a reference gas, relaxed in PBEsol in VASP, with its vibrations, 3 runs (2 to 4 atoms): 131 to 211 s each on 16 vCPUs (AMD EPYC).", "a reference gas, relaxed in RPBE in VASP, with its vibrations, 3 runs (2 to 4 atoms): 90 to 210 s each on 16 vCPUs (AMD EPYC).", "a reference gas, relaxed in r²SCAN+rVV10 in VASP, with its vibrations, 3 runs (2 to 4 atoms): 550 to 1,448 s each on 16 vCPUs (AMD EPYC).", "single points in r²SCAN and r²SCAN+rVV10 in VASP, with Bader charges by critic2, and r²SCAN's levels on the fine mesh, 3 runs (108 to 109 atoms): 1,910 to 5,152 s each on 32 vCPUs (AMD EPYC).", "a PBEsol single point in VASP, on the coarse mesh, 3 runs (108 to 109 atoms): 553 to 867 s each on 16 vCPUs (AMD EPYC, Intel Xeon).", "a RPBE single point in VASP, on the coarse mesh, 3 runs (108 to 109 atoms): 884 to 1,154 s each on 16 vCPUs (AMD EPYC, Intel Xeon).", "a search for forms and paths with the learned potential PET-MAD-S 1.6, which only proposes structures (109 atoms): 2,366 s on 8 vCPUs (AMD EPYC).", "a search for forms and paths with the learned potential PET-OMat-S 1.0, which only proposes structures (109 atoms): 1,061 s on 8 vCPUs (AMD EPYC).", "the choice of the next runs, with any further paths from the learned potential PET-MAD-S 1.6, 9 runs: 2 to 5 s each on 4 vCPUs (AMD EPYC, Intel Xeon).", "a r²SCAN single point in VASP, to screen a proposed structure, 15 runs (109 atoms): 572 to 1,652 s each on 16 vCPUs (AMD EPYC, Intel Xeon).", "a r²SCAN relaxation in VASP, with the guest's force constants (109 atoms): 2,155 s on 32 vCPUs (AMD EPYC).", "a r²SCAN search for a saddle in VASP, with the guest's force constants and a descent to its ends, 4 runs (109 atoms): 1,640 to 2,937 s each on 32 vCPUs (AMD EPYC).", "a r²SCAN search for a saddle in VASP, from an elastic band, with the guest's force constants and a descent to its ends, 2 runs (109 atoms): 7,959 to 9,999 s each on 32 vCPUs (AMD EPYC, Intel Xeon).", "PBEsol single points in VASP, with and without spin, 2 runs (109 atoms): 1,993 to 2,494 s each on 16 vCPUs (AMD EPYC)."]}